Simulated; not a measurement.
{"material": "amorphous B₅₅Mg₂₉Ca₁₆ oxide", "family": "silicate glasses and oxynitrides", "design": {"base": "B", "second": "Mg", "second_percent": 29, "third": "Ca", "third_percent": 16, "fourth": null, "fourth_percent": 0, "nitrogen": 0}, "nominal_atomic_percent": {"B": 24.18, "Ca": 7.03, "Mg": 12.75, "O": 56.04}, "method": "One cell of this glass, which learned potentials quenched from the melt and DFT then relaxed. One cell's values scatter about the glass's. Springs kept the hot anions from pairing. So fast a quench leaves more disorder than a real glass has, and the composition may really crystallise or unmix. VASP then calculated the cells in r²SCAN+rVV10 at one k-point, without spin. A cell counts as relaxed if no force is over 0.15 eV/Å. A learned potential proposes how the ions follow a strain or a field, and directions in which it slides are pinned. That can leave one cell's modulus a fifth too high. The moduli are Voigt's averages, an upper bound. Neighbours are counted within 1.32 times the cation's usual distance to its three nearest anions, and their means are over the cations. The mean bond length averages each kind of bond's median. The formation energy is from the elements' crystals and molecules, whose runs had their own cutoff and k-meshes, with no correction. The electrons' responses are plain r²SCAN's. The spectrum is of independent electrons on a finer mesh, with the empty bands raised by HSE06's shift. Tauc's line is fitted where α is 30,000 to 200,000 per cm, and no gap is given where it ends well below the cells' lowest transitions. The index is at 633 nm, from ε∞ in a finite field, with that spectrum's dispersion.", "check_against_measurements": {"summary": "Against measurements on dense films and bulk glasses of oxides and oxynitrides, this method's mean error, and its root-mean-square error in a change, were: density 1% low and 5% (45 cases); Young's modulus 18% low and 21% (29 cases); index 1% high and 3% (34 cases); dielectric constant κ 3% low and 37% (76 cases); Tauc gap 13% low and 23% (31 cases, and 1 with no value). Over amorphous materials of all sorts, they were 1% high and 2% for 50 bond lengths, and 1% high and 13% for 53 coordination numbers. No formation energy or thermal conductivity was compared.", "properties": {"density": {"bar": "met", "least_change_taken_as_resolved": "12%"}, "Young's modulus": {"bar": "missed, with an error in a change of 21% (23% among films), against a bar of 11% and 64% for predicting no change", "least_change_taken_as_resolved": "26%"}, "refractive index": {"bar": "missed, with an error in a change of 4.1% among films, against a bar of 3.5% and 19% for predicting no change", "least_change_taken_as_resolved": "7%"}, "dielectric constant κ": {"bar": "missed, with an error in a change of 37% (45% among films), against a bar of 15% and 90% for predicting no change", "least_change_taken_as_resolved": "57%"}, "Tauc gap": {"bar": "missed, with an error in a change of 23%, against a bar of 9% and 39% for predicting no change", "least_change_taken_as_resolved": "26%"}, "mean bond length": {"bar": "missed, with an error in a change of 2.7% among films, against a bar of 2% and 22% for predicting no change", "least_change_taken_as_resolved": "4%"}, "mean coordination number": {"bar": "missed, with an error in a change of 13% (15% among films), against a bar of 10% and 69% for predicting no change", "least_change_taken_as_resolved": "17%"}}}, "atoms_in_the_cell": {"B": 24, "Ca": 7, "Mg": 12, "O": 55}, "density_g_per_cm3": 2.64, "youngs_modulus_gpa": 75.295, "mean_coordination": 4.279, "mean_bond_length_angstrom": 1.864, "formation_energy_ev_per_atom": -2.82, "bulk_modulus_gpa": 62.336, "shear_modulus_gpa": 28.989, "failures": [], "structure_from_the_learned_potential": {"cubic_cell_side_angstrom": 10.275, "positions_angstrom": {"B": [[7.794, 4.896, 9.225], [4.976, 1.569, 0.349], [1.479, 0.194, 7.387], [5.299, 7.025, 8.922], [1.816, 5.409, 6.696], [9.348, 0.85, 9.751], [4.067, 8.404, 3.447], [4.53, 3.293, 8.775], [7.482, 9.578, 10.027], [0.946, 5.312, 1.161], [6.124, 0.14, 6.248], [2.233, 7.325, 2.032], [7.229, 8.118, 1.895], [0.996, 9.525, 2.45], [9.687, 6.475, 9.888], [9.875, 1.48, 6.367], [4.023, 3.989, 6.27], [5.309, 9.666, 9.304], [2.685, 2.47, 4.588], [0.798, 1.128, 1.063], [6.115, 8.396, 4.902], [6.513, 1.41, 2.516], [8.01, 4.412, 4.064], [8.163, 7.245, 5.565]], "Ca": [[9.714, 6.823, 3.111], [3.736, 8.032, 6.783], [1.817, 8.914, 9.936], [8.444, 2.943, 1.329], [2.939, 5.373, 4.064], [1.358, 3.289, 8.54], [0.127, 7.566, 7.121]], "Mg": [[4.013, 1.466, 6.847], [6.45, 5.354, 6.609], [5.5, 3.828, 3.863], [7.452, 1.909, 4.834], [7.101, 2.313, 8.314], [4.85, 7.923, 0.988], [9.214, 4.474, 6.435], [0.608, 1.7, 3.764], [3.875, 0.905, 2.683], [6.133, 5.352, 1.415], [8.751, 9.777, 4.019], [3.35, 3.916, 1.007]], "O": [[4.78, 4.899, 5.507], [7.797, 1.193, 2.957], [2.096, 6.574, 6.041], [9.884, 2.667, 6.976], [4.741, 8.416, 9.086], [2.256, 1.292, 7.574], [3.534, 3.929, 9.334], [0.483, 0.938, 9.976], [9.33, 1.315, 5.099], [8.594, 6.049, 9.178], [8.816, 9.882, 10.039], [4.929, 10.055, 6.747], [8.305, 8.484, 2.579], [0.614, 5.22, 7.31], [6.655, 9.967, 8.995], [6.765, 1.288, 6.57], [5.408, 6.67, 7.642], [3.016, 7.541, 3.308], [4.796, 3.311, 7.388], [8.645, 1.93, 9.476], [7.303, 4.328, 2.886], [1.029, 8.206, 2.107], [4.436, 9.302, 2.53], [5.439, 6.391, 10.069], [1.602, 5.936, 2.247], [7.548, 4.261, 8.013], [6.706, 9.635, 5.188], [1.677, 0.122, 1.54], [2.598, 1.193, 4.121], [1.894, 9.178, 7.635], [6.334, 7.16, 2.207], [7.346, 4.419, 0.122], [2.962, 7.464, 0.883], [1.729, 3.364, 4.28], [9.946, 5.852, 0.875], [9.139, 8.085, 5.158], [5.387, 2.388, 9.412], [0.226, 2.027, 1.836], [0.16, 0.312, 6.932], [3.907, 2.04, 1.11], [0.21, 7.426, 9.406], [6.846, 7.277, 5.033], [9.254, 4.883, 4.248], [8.33, 6.288, 6.477], [6.866, 8.791, 0.681], [7.336, 3.857, 5.178], [5.606, 1.798, 3.486], [4.559, 0.231, 10.028], [4.474, 4.681, 2.422], [0.32, 10.009, 3.458], [1.426, 4.26, 0.537], [3.818, 2.763, 5.362], [6.255, 1.389, 1.16], [4.768, 8.25, 4.66], [2.724, 4.367, 6.772]]}}, "structure_relaxed_by_dft": {"cubic_cell_side_angstrom": 10.249, "positions_angstrom": {"B": [[7.77, 4.908, 9.209], [4.962, 1.565, 0.326], [1.471, 0.201, 7.37], [5.275, 6.984, 8.886], [1.791, 5.403, 6.672], [9.344, 0.84, 9.73], [4.06, 8.378, 3.428], [4.529, 3.319, 8.755], [7.465, 9.537, 9.997], [0.925, 5.291, 1.157], [6.116, 0.142, 6.246], [2.238, 7.285, 2.018], [7.197, 8.084, 1.906], [1.019, 9.499, 2.444], [9.655, 6.481, 9.877], [9.828, 1.474, 6.367], [4.014, 3.995, 6.249], [5.284, 9.638, 9.239], [2.685, 2.453, 4.581], [0.834, 1.125, 1.06], [6.103, 8.377, 4.883], [6.501, 1.394, 2.495], [7.989, 4.416, 4.059], [8.146, 7.229, 5.559]], "Ca": [[9.719, 6.82, 3.122], [3.704, 8.01, 6.756], [1.857, 8.893, 9.917], [8.448, 2.959, 1.336], [2.925, 5.356, 4.056], [1.353, 3.291, 8.507], [0.117, 7.558, 7.122]], "Mg": [[4.03, 1.477, 6.857], [6.424, 5.334, 6.583], [5.478, 3.814, 3.852], [7.422, 1.903, 4.818], [7.118, 2.323, 8.298], [4.852, 7.897, 0.962], [9.161, 4.464, 6.449], [0.609, 1.686, 3.761], [3.864, 0.891, 2.668], [6.104, 5.324, 1.419], [8.732, 9.757, 4.009], [3.32, 3.904, 1.006]], "O": [[4.761, 4.91, 5.471], [7.789, 1.185, 2.942], [2.061, 6.57, 6.01], [9.827, 2.663, 6.975], [4.707, 8.381, 9.061], [2.246, 1.311, 7.521], [3.522, 3.937, 9.316], [0.511, 0.906, 9.949], [9.3, 1.309, 5.088], [8.555, 6.075, 9.164], [8.799, 9.845, 10.006], [4.921, 10.022, 6.754], [8.273, 8.448, 2.594], [0.596, 5.21, 7.302], [6.64, 9.909, 8.953], [6.746, 1.299, 6.567], [5.373, 6.641, 7.6], [3.011, 7.509, 3.294], [4.796, 3.344, 7.366], [8.642, 1.932, 9.481], [7.28, 4.321, 2.881], [1.041, 8.183, 2.078], [4.43, 9.271, 2.501], [5.436, 6.353, 10.033], [1.596, 5.904, 2.242], [7.534, 4.266, 7.996], [6.7, 9.614, 5.182], [1.721, 0.127, 1.548], [2.598, 1.17, 4.122], [1.896, 9.163, 7.624], [6.287, 7.133, 2.214], [7.335, 4.414, 0.133], [2.974, 7.409, 0.868], [1.723, 3.345, 4.266], [9.898, 5.841, 0.889], [9.128, 8.068, 5.15], [5.387, 2.4, 9.378], [0.243, 2.014, 1.832], [0.136, 0.309, 6.945], [3.89, 2.033, 1.097], [0.233, 7.414, 9.404], [6.83, 7.256, 5.02], [9.233, 4.896, 4.243], [8.305, 6.279, 6.482], [6.845, 8.759, 0.685], [7.317, 3.854, 5.179], [5.595, 1.792, 3.471], [4.532, 0.243, 9.953], [4.447, 4.652, 2.417], [0.324, 9.975, 3.444], [1.391, 4.238, 0.521], [3.82, 2.759, 5.351], [6.238, 1.366, 1.139], [4.752, 8.242, 4.648], [2.706, 4.366, 6.745]]}}, "run_times": ["melt and quench on the learned potential PET-MAD-S 1.6 (with VASP's single points, to correct its pressure), 6 runs (98 to 100 atoms): 5,791 to 6,666 s each on 4 vCPUs (AMD EPYC).", "r²SCAN+rVV10 relaxation in VASP, 6 runs (98 to 100 atoms): 277 to 809 s each on 16 vCPUs (AMD EPYC).", "r²SCAN response to a field in VASP, 4 runs (98 to 100 atoms): 579 to 1,231 s each on 16 vCPUs (AMD EPYC, Intel Xeon).", "r²SCAN+rVV10 force constants in VASP, 4 runs (98 to 100 atoms): 622 to 729 s each on 16 vCPUs (AMD EPYC).", "r²SCAN+rVV10 elastic constants in VASP, 6 runs (98 to 100 atoms): 655 to 1,081 s each on 16 vCPUs (AMD EPYC).", "HSE06 levels in VASP, 4 runs (98 to 100 atoms): 110 to 197 s each on 16 vCPUs (AMD EPYC, Intel Xeon).", "r²SCAN optical spectrum in VASP, 4 runs (98 to 100 atoms): 312 to 647 s each on 16 vCPUs (AMD EPYC, Intel Xeon)."]}